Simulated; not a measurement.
{"formula": "CsUH2Cl8", "space_group": "P-1", "property": "magnetic ground state among collinear orders", "method": {"name": "r²SCAN+rVV10", "program": "dft", "known_error": "On compounds of Ce, Yb and the actinides in our tests, it told rightly whether a magnet has a net moment or is an antiferromagnet in 29 of 41, and gave moments to 30 of 43 that have no magnetic order. Its competing phases and elements may have used any of our builds. Put on one zero, their energies agreed within 0.13 meV per atom in nine of ten, but about one magnetic run in fifty ended in another state."}, "notes": ["The moments are spins alone, and a site's is that within a sphere whose radius is about 0.4 of its atom's shortest bond.", "A label such as Cl3 counts that element's sites, in the structure's order.", "The values with spin–orbit coupling rest on a further run, with no atom moved and the spins started along c. All the others leave it out. A small change in an actinide's spin doesn't show that the coupling matters little.", "A partly filled 5f shell has several states in r²SCAN, and a calculation can end in one that is up to 0.1 eV per atom above the lowest, with another gap and another ranking of the magnetic orders. In our tests against measurement, r²SCAN bound uranium's fluorides and chlorides too strongly, by 0.06 to 0.24 eV per atom, and most at its highest valences.", "The moments on uranium are the spins alone, without the orbital moment, which opposes the spin and is usually as large or larger. The real moments on uranium, and their order, may be quite different, or they may vanish.", "r²SCAN puts the filled 5f levels of uranium too high and the empty ones too low, so the real gap may be much wider than r²SCAN's, as it was by 1.5 to 2 eV in our tests of three dioxides.", "With spin–orbit coupling a gap in r²SCAN+rVV10 is usually too narrow, so it needn't be nearer the real one than the gap without."], "caution": "Some of these results are doubtful; see the notes after them.", "structure": {"cell": {"a": 6.444, "b": 6.349, "c": 8.185, "alpha": 81.75, "beta": 104.57, "gamma": 98.34}, "sites": [["Cs", "1a", 0, 0, 0], ["U", "1f", 0.5, 0, 0.5], ["H", "2i", 0.1693, 0.5933, 0.7299], ["Cl", "2i", 0.2203, 0.5482, 0.8935], ["Cl", "2i", 0.325, 0.3161, 0.3286], ["Cl", "2i", 0.1325, 0.7767, 0.4527], ["Cl", "2i", 0.5514, 0.8899, 0.2293]], "relaxed_in": "r²SCAN+rVV10", "starting_structure": "a calculated one from the Alexandria database"}, "values": {"magnetic_order": "ferromagnetic", "kind_of_order_is_decided_in_this_method": false, "net_moment_μB_per_formula_unit": 1.0, "magnetisation_T": 0.037, "site_moments_μB": {"U": 1.09, "Cl3": -0.03, "Cl2": -0.04, "Cl4": -0.04}, "with_spin_orbit": {"sizes_of_spin_moments_μB": {"U": 1.0}, "net_spin_moment_μB_per_formula_unit": 0.93}, "without_it_on_the_same_k_points": {"sizes_of_spin_moments_μB": {"U": 1.09}, "net_spin_moment_μB_per_formula_unit": 1.0}, "list_of_orders": [{"order": "spins opposed in all of the U–U pairs at 6.35 Å, none at 6.44 Å and all at 8.18 Å", "energy_meV_per_magnetic_atom": -0.1}, {"order": "spins opposed in all of the U–U pairs at 6.35 Å, none at 6.44 Å and none at 8.18 Å", "energy_meV_per_magnetic_atom": 0.0}, {"order": "spins opposed in none of the U–U pairs at 6.35 Å, all at 6.44 Å and all at 8.18 Å", "energy_meV_per_magnetic_atom": 0.0}, {"order": "spins opposed in none of the U–U pairs at 6.35 Å, none at 6.44 Å and all at 8.18 Å", "energy_meV_per_magnetic_atom": 0.0}, {"order": "parallel spins", "energy_meV_per_magnetic_atom": 0}]}, "ground_state": {"method": "r²SCAN+rVV10", "program": "dft", "energy_above_hull_meV_per_atom": 0}, "notes_on_the_results": {"notes": ["By their coarse meshes of k-points, the list's energies can be several meV off.", "The lowest orders that were compared lie within 1 meV per magnetic atom of each other, so in this method the crystal would order only below about 10 K, if at all, unless other pairs of spins couple more strongly.", "The crystal's relaxation moved far from the starting structure.", "The crystal's strongest bonds, judged by their lengths, formed layers before its relaxation, and now form a three-dimensional network.", "The magnetic order is undecided, since the lowest states are too close to rank with confidence. One of them has opposed spins and no net moment, and the values are for another.", "No state is clearly lower than this one, of those found from 13 collinear starts. The list's distances and energies, per U, are from rougher runs with fewer k-points, on the structure relaxed from parallel spins. With the full k-points, and relaxed only where that promised a gain, the best other state lies 0.1 meV per U lower. That is so slight that parallel spins are shown by convention. The list leaves out further states, from 0.0 up."]}}